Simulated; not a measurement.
{"formula": "Zr3TeBr7", "space_group": "P3m1", "property": "altermagnetism and spin splitting", "method": {"name": "r²SCAN+rVV10", "program": "dft", "known_error": "Its classing of a given order agreed with a second analysis for all 137 antiferromagnets in our tests, so it is as sure as the calculated order and structure."}, "notes": ["These values belong to the calculated collinear order, which may well not be the real one, and another order would have others.", "In the calculated order, spins are parallel out to 3.38 Å, and opposed in 2/3 of the Zr–Zr pairs at 4.20 Å. The real crystal's pattern can be another.", "The values leave out spin–orbit coupling.", "The remaining notes are on the crystal's structure and ground state.", "Without a U, the gap in r²SCAN+rVV10 of a compound with moments on an open d shell can be several times too narrow.", "r²SCAN+rVV10 can choose the wrong magnetic order, or give one to a crystal that really has none."], "caution": "The crystal's structure or ground state is in some doubt; see the notes after the results.", "values": {"is_altermagnet": false, "largest_spin_moment_within_a_sphere_μB": 0.54}, "structure": {"cell": {"a": 7.579, "c": 6.681}, "sites": [["Zr", "3d", 0.1488, 0.8512, 0], ["Te", "1a", 0, 0, 0.304], ["Br", "1b", "1/3", "2/3", 0.7669], ["Br", "3d", 0.4987, 0.5013, 0.2181], ["Br", "3d", 0.8313, 0.1687, 0.7501]], "relaxed_in": "r²SCAN+rVV10", "starting_structure": "a calculated one from the Alexandria database"}, "ground_state": {"method": "r²SCAN+rVV10", "program": "dft", "energy_above_hull_meV_per_atom": 3, "magnetic_order": "antiferromagnetic", "kind_of_order_is_decided_in_this_method": false}, "notes_on_the_results": {"notes": ["It isn't an altermagnet, since a translation takes one spin's atoms to the other's, which makes the two spins' bands the same at every k-point. None of the orders that were searched is one.", "The remaining notes are on the crystal's structure and ground state.", "The magnetic order is undecided, since the lowest states are too close to rank with confidence.", "The gap depends on the order: in r²SCAN+rVV10 and on the same k-points, another state, with a net moment of 3.0 μB per formula unit, has a gap that is 0.06 eV narrower.", "In its magnetic order, a distortion shifts atoms by up to 0.01 Å, which is averaged out in the structure that is given."]}}